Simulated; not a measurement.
{"formula": "La2Ni2Al", "space_group": "C2/c", "property": "relaxed structure and formation energy", "method": {"name": "r²SCAN", "program": "dft", "known_error": "On alloys and other crystals with few anions or none in our tests, it missed measured formation enthalpies by 0.05 eV per atom and volumes by 1.5% on average. Its competing phases and elements may have used any of our builds. Put on one zero, their energies agreed within 0.13 meV per atom in nine of ten, but about one magnetic run in fifty ended in another state."}, "notes": ["A learned potential took the relaxation's first steps, and DFT finished it. No distortion of lower symmetry was looked for, except any that an order of spins or orbitals brings, so the crystal may be unstable against one.", "The hull is built from a list of measured and predicted phases of these elements, in the same method. Most of those were relaxed by a learned potential and then loosely by DFT, which in a few left the potential's cell as it was.", "In our tests the cohesive energies of 22 transition metals missed by 0.4 eV per atom on average, and a compound carries its elements' errors in proportion.", "The states at the Fermi level are averaged over about 0.1 eV.", "The formation energy is relative to double hcp La, ferromagnetic fcc Ni and fcc Al."], "values": {"formation_energy_eV_per_atom": -0.41, "energy_above_hull_meV_per_atom": 15, "cohesive_energy_eV_per_atom": 4.56, "band_gap_eV": 0.0, "states_at_fermi_level_per_eV_per_atom": 0.7, "unenhanced_sommerfeld_coefficient_mJ_per_K2_per_mol_of_atoms": 1.64, "density_g_per_cm3": 6.73, "volume_Å3_per_atom": 20.83, "magnetic_order": "none", "dimensions_of_bonding": 3, "is_polar": false, "nearest_neighbours_Å": {"Ni–Al": 2.58, "La–Ni": 2.89}, "neighbours": {"La": "6 Ni at 2.89 to 3.15 Å, 4 Al at 3.25 to 3.42 Å and 5 La (2 at 3.58, 2 at 3.61 and 1 at 3.62 Å)", "Ni": "2 Al at 2.58 and 2.60 Å, 2 Ni at 2.64 and 2.92 Å and 6 La at 2.89 to 3.15 Å", "Al": "4 Ni (2 at 2.58 and 2 at 2.60 Å) and 8 La at 3.25 to 3.42 Å [distorted icosahedron]"}, "lowest_mixture_of_other_formulas": [{"formula": "LaNiAl", "space_group": "C2/m", "share_of_atoms": 0.6, "formation_energy_eV_per_atom": -0.532, "structure_is_from": "OQMD"}, {"formula": "LaNi", "space_group": "Cmcm", "share_of_atoms": 0.4, "formation_energy_eV_per_atom": -0.264, "structure_is_from": "the Materials Project"}], "energy_above_that_mixture_meV_per_atom": 15}, "structure": {"cell": {"a": 9.613, "b": 5.607, "c": 7.998, "beta": 104.87}, "sites": [["La", "8f", 0.1469, 0.1539, 0.1475], ["Ni", "8f", 0.1312, 0.3668, 0.5027], ["Al", "4e", 0, 0.636, 0.25]], "relaxed_in": "r²SCAN", "before_relaxation": {"source": "a calculated one from the Alexandria database", "space_group": "C2/c", "cell": {"a": 9.698, "b": 5.614, "c": 7.995, "beta": 104.72}, "sites": [["La", "8f", 0.1473, 0.1511, 0.1466], ["Ni", "8f", 0.1322, 0.3651, 0.5034], ["Al", "4e", 0, 0.6355, 0.25]]}}, "notes_on_the_results": {"notes": ["Another structure of this formula, one built by analogy in space group Immm, lies 9 meV per atom above the crystal.", "No lower state came from starting with parallel or opposed spins."]}, "run_times": {"relaxation_and_ground_state": ["The learned potential PET-OMat, first guess at the structure, which DFT may not use (10 atoms): 8 s on 4 vCPUs (AMD EPYC).", "r²SCAN single point, 2 runs (10 atoms): 15 s (48 k-points, spin-polarised) and 18 s (192 k-points, light settings) on 4 vCPUs (AMD EPYC).", "r²SCAN single point, 9 runs: from 10 s (10 atoms, 192 k-points, spin-polarised, light settings) to 20 s (20 atoms, 96 k-points, spin-polarised, light settings) on 16 vCPUs (AMD EPYC), summing to 2.3 min.", "r²SCAN relaxation (10 atoms, 196 k-points, 5 steps): 12 s on 16 vCPUs (AMD EPYC).", "r²SCAN single point with band energies (10 atoms, 240 k-points, bands at 297 k-points): 19 s on 16 vCPUs (AMD EPYC).", "Together these used 47 vCPU-minutes."]}}